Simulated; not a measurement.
{"formula": "LaGaAl2", "space_group": "Ama2", "property": "optical response and colour of a metal", "method": {"name": "r²SCAN", "program": "dft", "known_error": "In our tests on 21 metals, its reflectance near 633 nm missed the measured one by 4 percentage points in the median, but by 19 to 28 in copper, TiN and AuAl₂, and in an earlier test by 38 in VN."}, "notes": ["The spectrum is that of independent particles, without local fields or spin–orbit coupling. The free electrons' damping isn't calculated, but taken as 0.1 eV. The transitions between bands are smeared by 0.1 eV, and their lifetimes, which would smooth peaks and dips, are left out.", "A reflectance is a flat surface's at normal incidence, and the colour is that of its mirror reflection in daylight. They and ε are means over polarisations. The film is free-standing and has that mean ε, and the sunlight is AM1.5G. The sphere is far smaller than the wavelength, and a value for a range is a mean over photon energy.", "r²SCAN misplaces the f levels of La, so the transitions from or to them are unreliable.", "The lowest plasmon is taken as the first energy at which ε₁ rises through zero with an ε₂ under 2, or under 5 if that zero is sharp. The strongest peak of energy loss can lie far higher. Over 8 eV ε₁ often grazes zero, so the plasmon can be many eV wide, and another zero could have counted. Its energy hasn't been tested against measurement."], "structure": {"cell": {"a": 4.545, "b": 11.585, "c": 6.727}, "sites": [["La", "4b", 0.25, 0.1653, 0], ["Ga", "4b", 0.25, 0.4284, 0.2063], ["Al", "4b", 0.25, 0.1335, 0.5029], ["Al", "4b", 0.25, 0.4305, 0.7981]], "relaxed_in": "r²SCAN", "starting_structure": "a calculated one from the Open Quantum Materials Database"}, "values": {"unscreened_plasma_energy_of_free_electrons_eV": 3.56, "least_unscreened_plasma_energy_over_polarisations_eV": 2.68, "polarisation_of_plasmon_and_onset": "along a", "lowest_plasmon_eV": 13.35, "interband_onset_eV": null, "reflectance_percent": {"450 nm": 60, "550 nm": 62, "633 nm": 65, "650 nm": 65}, "permittivity_at_633_nm": {"ε1": -8.5, "ε2": 28}, "interband_ε2": {"0.5 eV": 37, "0.75 eV": 35, "1 eV": 40, "1.25 eV": 38, "1.5 eV": 42, "2 eV": 27, "3 eV": 14, "5 eV": 9.8}, "plasmonic_quality_−ε1/ε2_at_633_nm": 0.3, "colour_CIELAB": {"L*": 83, "a*": 1, "b*": 2, "C*": 2}, "sunlight_absorbed_by_an_opaque_piece_percent": 38, "daylight_through_a_10_nm_film_percent": 18, "width_of_hyperbolic_range_eV": 0.0, "absorption_of_a_small_sphere_in_water_um2_per_um3": {"400 to 700 nm": 13, "700 to 1350 nm": 3.4}, "mean_interband_ε2_from_800_to_2500_nm": 38}, "ground_state": {"method": "r²SCAN", "program": "dft", "energy_above_hull_meV_per_atom": 33, "magnetic_order": "none"}, "notes_on_the_results": {"notes": ["The free electrons' plasma energy is 3.56 eV (4.8 along a, 2.8 along b and 2.7 along c). The plasmon is given for light polarised along a, where the crystal conducts best. That polarisation's ε₁ first rises through zero at 1.11 eV, but with an ε₂ of 39 that is too damped to count as a plasmon. The lowest zero that is sharp, or has little loss, is the plasmon at 13.35 eV.", "For light polarised along a, the ε₂ of the transitions between bands is already over 1 at 0.3 eV, the lowest energy that is looked at, so no onset is given. A clear window, in which it stays under 1 just above the plasmon, is looked for only where the plasmon lies under 5 eV.", "At 633 nm, by axis, ε is −19 + 30i along a, −3.4 + 27i along b and −3.1 + 27i along c. Depending on the polarisation, it reflects 73% along a, 61% along b and 61% along c, a contrast of 12 points.", "The absorption of a small sphere of it in water has no strong, clear peak between 0.5 and 5 eV, but rises to 55 μm² per μm³ by 5 eV. The sphere's plasmon needs ε₁ near −3.5 and a small ε₂.", "From 0.40 eV to 1.11 eV, ε₁ is negative for one polarisation and positive for another, and that is the widest of several such stretches. But to count as hyperbolic it has to be larger in size than ε₂ in both, and no such range is 0.05 eV wide. Within that stretch it comes nearest at 0.71 eV, where ε is −25 + 36i along a, 22 + 38i along b and 25 + 38i along c."]}, "run_times": {"this_property": ["r²SCAN single point with independent-particle optics (8 atoms, 320 k-points, 80-point k-mesh for the optics, 106 bands, k·p interpolation between the k-points): 91 s on 4 vCPUs (Intel Xeon)."]}}